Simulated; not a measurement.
{"formula": "Sr3MnN3", "space_group": "Cmcm", "property": "relaxed structure and formation energy", "method": {"name": "r²SCAN", "program": "dft", "known_error": "On compounds other than oxides and halides in our tests, it missed measured formation enthalpies by 0.06 eV per atom and volumes by 1.6% on average. Its competing phases and elements may have used any of our builds. Put on one zero, their energies agreed within 0.13 meV per atom in nine of ten, but about one magnetic run in fifty ended in another state."}, "notes": ["A learned potential took the relaxation's first steps, and DFT finished it. No distortion of lower symmetry was looked for, except any that an order of spins or orbitals brings, so the crystal may be unstable against one.", "The hull is built from a list of measured and predicted phases of these elements, in the same method. Most of those were relaxed by a learned potential and then loosely by DFT, which in a few left the potential's cell as it was.", "In our tests the cohesive energies of 22 transition metals missed by 0.4 eV per atom on average, and a compound carries its elements' errors in proportion.", "A label such as Sr1 counts that element's sites, in the structure's order.", "The formation energy is relative to fcc Sr (ferromagnetic in r²SCAN, unlike the real metal; the moments lower that metal by about 8 meV per Sr atom), antiferromagnetic δ-Mn (lower in r²SCAN than its usual form) and N₂ molecules.", "r²SCAN can choose the wrong magnetic order, or give one to a crystal that really has none."], "caution": "Some of these results are doubtful; see the notes after them.", "values": {"formation_energy_eV_per_atom": -0.866, "energy_above_hull_meV_per_atom": 16, "cohesive_energy_eV_per_atom": 4.15, "band_gap_eV": 0.35, "gap_is_direct": false, "least_direct_gap_eV": 0.62, "density_g_per_cm3": 4.77, "volume_Å3_per_atom": 17.9, "magnetic_order": "antiferromagnetic", "kind_of_order_is_decided_in_this_method": true, "net_moment_μB_per_formula_unit": 0.0, "dimensions_of_bonding": 3, "is_polar": false, "nearest_neighbours_Å": {"Mn–N": 1.78, "Sr–N": 2.54}, "neighbours": {"Sr1": "5 N (1 at 2.54, 2 at 2.71 and 2 at 2.76 Å) [SrN₅ square pyramid]", "Sr2": "5 N at 2.56 to 2.86 Å", "Mn": "3 N (2 at 1.78 and 1 at 1.80 Å) [MnN₃ trigonal plane]", "N1": "1 Mn at 1.80 Å and 5 Sr (1 at 2.54, 2 at 2.56 and 2 at 2.71 Å)", "N2": "1 Mn at 1.78 Å and 5 Sr at 2.65 to 2.86 Å"}, "shortest_distances_of_other_pairs_Å": {"Sr–Mn": 3.2, "Sr–Sr": 3.43}, "lowest_mixture_of_other_formulas": [{"formula": "Sr8Mn3N9", "space_group": "P2_1/c", "share_of_atoms": 0.476, "formation_energy_eV_per_atom": -0.891, "structure_is_from": "the Materials Project"}, {"formula": "Sr8Mn3N8", "space_group": "C2/m", "share_of_atoms": 0.452, "formation_energy_eV_per_atom": -0.85, "structure_is_from": "the Materials Project"}, {"formula": "Sr2N", "space_group": "R-3m", "share_of_atoms": 0.071, "formation_energy_eV_per_atom": -0.683, "structure_is_from": "the Materials Project"}], "energy_above_that_mixture_meV_per_atom": -9}, "structure": {"cell": {"a": 8.698, "b": 10.668, "c": 5.401}, "sites": [["Sr", "4c", 0, 0.1092, 0.25], ["Sr", "8g", 0.2065, 0.383, 0.25], ["Mn", "4c", 0, 0.7028, 0.25], ["N", "4c", 0, 0.8712, 0.25], ["N", "8g", 0.1837, 0.6303, 0.25]], "relaxed_in": "r²SCAN", "before_relaxation": {"source": "a guess, made by putting other elements into another crystal's structure, and relaxing or resizing it with learned potentials", "space_group": "Cmcm", "cell": {"a": 8.753, "b": 10.719, "c": 5.362}, "sites": [["Sr", "4c", 0, 0.1085, 0.25], ["Sr", "8g", 0.2068, 0.382, 0.25], ["Mn", "4c", 0, 0.7024, 0.25], ["N", "4c", 0, 0.8702, 0.25], ["N", "8g", 0.1829, 0.6313, 0.25]]}}, "notes_on_the_results": {"notes": ["Through its 5 N, Sr1 shares edges with 8 Sr, and corners with 4 Sr (Sr–N–Sr 75 to 171°) and 5 Mn. Through its 5 N, Sr2 shares edges with 7 Sr and 1 Mn, and corners with 6 Sr (Sr–N–Sr 75 to 174°) and 3 Mn. Through its 3 N, Mn shares edges with 2 Sr, and corners with 11 Sr.", "The crystal lies 16 meV per atom above another structure of this formula, one from the Materials Project in space group P6_3/m. That structure has a formation energy of −0.883 eV per atom and 19.1 Å³ per atom, and is listed with 14 atoms in its primitive cell. On its own mesh of k-points, that structure's gap is zero in r²SCAN (a full calculation may find another magnetic order, and a gap that differs by about 1 eV). The Materials Project or the COD lists a sample in that space group.", "The relaxed crystal is itself among the listed phases, one built by analogy with a form of Ca₃MnN₃.", "The band gap is indirect, from a point near k = (0.56, 0, 0) to the zone-boundary point k = (0.5, 0.5, 0.5). The least direct gap lies at a point near k = (0.48, 0.05, 0). Here k is in the reciprocal axes of the conventional cell.", "Without a U, the gap in r²SCAN of a compound with moments on an open d shell can be several times too narrow."]}, "run_times": {"relaxation_and_ground_state": ["The learned potential PET-OMat, first guess at the structure, which DFT may not use (14 atoms): 8 s on 4 vCPUs (AMD EPYC).", "r²SCAN single point, 6 runs (14 atoms): from 8 s (54 k-points, light settings) to 19 s (54 k-points, spin-polarised, light settings) on 4 vCPUs (AMD EPYC), summing to 84 s.", "r²SCAN single point, 16 runs (spin-polarised): from 5 s (14 atoms, 120 k-points, light settings) to 17 s (28 atoms, 60 k-points, light settings) on 16 vCPUs (AMD EPYC), summing to 3.0 min.", "r²SCAN relaxation, 2 runs (14 atoms, spin-polarised): 15 s (90 k-points, 6 steps) and 32 s (180 k-points, 4 steps) on 16 vCPUs (AMD EPYC).", "r²SCAN single point with band energies, 4 runs (14 atoms, 180 k-points, spin-polarised): from 18 s (bands at 20 k-points) to 43 s (bands at 89 k-points) on 16 vCPUs (AMD EPYC), summing to 1.8 min.", "Together these used 94 vCPU-minutes."]}}